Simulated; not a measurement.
{"material": "anatase TiO₂ with 7 Ge for Ti in 8 formula units, with its cations in a quasi-random order, stress-free", "wanted": "its permittivity, soft modes and gap, as a capacitor's dielectric", "series": ["anatase TiO₂ with 7 M for Ti in 8 formula units, with its cations in a quasi-random order, stress-free: M changes", "anatase TiO₂ with n times 1 Ge for Ti, with its cations in a quasi-random order, stress-free: the share changes"], "method": "Plane-wave PAW DFT in VASP 6.6.1 (a patched build, r10), at 0 K and without spin, in a neutral periodic cell, TiGe₇O₁₆. It has a cutoff of 600 eV, mostly the GW potentials, a correction for Pulay stress, and 8 k-points, moved a quarter of a step off Γ. Its cations' order is the one in that cell whose pair correlations are nearest to a random alloy's. The learned potential PET-MAD searched for distortions from 34 shaken starts, and PBEsol relaxed its lowest minimum. Each functional relaxed the atoms and the lattice itself, and went on downhill wherever a vibration at Γ was unstable, alone or with a strain, whose stiffness was taken from the learned potential. So only distortions with this cell's period were tried. Force constants are by central differences: along all 69 directions in PBEsol, and along the soft and polar ones (14 in r²SCAN+rVV10 and 14 in the LDA) in the others, with PBEsol's between the rest. Optical permittivities and Born charges are by perturbation theory, which VASP doesn't have for meta-GGAs. So each permittivity that is labelled r²SCAN+rVV10 has that functional's structure and forces, but PBEsol's optical part and Born charges on that structure. For fields of 1 MV/cm, the atoms are relaxed at fixed strain under the field's forces on their zero-field Born charges, with the symmetry that the field leaves. Gaps are on a finer mesh through Γ. A hybrid's is for the r²SCAN+rVV10 structure, as PBEsol's gap there plus the hybrid's change from it on a coarse mesh. The dielectric-dependent hybrid is PBE0 with its share of exact exchange set to 1 over PBEsol's mean optical permittivity there. In r²SCAN+rVV10 the force on an atom of Ge has a numerical ripple as it crosses the real-space grid. That was measured by sliding the whole crystal rigidly, at one k-point, and taken off the force constants, though some of it remains in the structure and in the values in a field. ", "definitions": "Permittivities are relative and at fixed strain, for one domain with classical ions at 0 K, and have no part from moving walls, hopping defects or carriers. a, b and c are the conventional axes of the ideal anatase structure, as this cell deforms them. Where it shears them, values along a, b and c are along the three perpendicular directions that lie nearest to them. A mean is a third of the trace. A numerical range is for every force constant being 0.1 eV/Å² stiffer or softer, and a permittivity is given as over a value where a direction that carries a dipole is too flat to resolve. The permittivity between two fields is the change in electric displacement over the change in field, each applied to the relaxed cell. An axis's soft mode is the lowest transverse vibration that gives at least a tenth of the ions' permittivity along it, or else the one that gives most. Where several give about a tenth, a slight change in the forces can change which that is. A negative frequency is an imaginary one. A polar distortion is one that allows a polarisation which the ions on their ideal sites wouldn't, and may be only a dopant's off-centring. Shifts are from the nearest ideal sites, less the anions' mean shift. Their polarisation has no part from the electrons, and includes that of the atoms that move around a dopant or vacancy, which isn't ferroelectricity. Space groups hold within 0.012 Å, and coordinations are Hoppe's effective ones. A cell's framework is the bonds of the cations on Ti's sites, up to 1.3 times each one's mean length. The cell counts as its phase while it keeps most of the ideal framework's bonds, gains few others, and keeps roughly its shape, so it may be tilted, distorted, or rebuilt around a dopant.", "known_errors": ["Against measurements, where the first method is judged by marks that were set beforehand. In these checks alone, a cell with any polar distortion counts as having a 1/ε of 0, since none of the measured crystals is ferroelectric.", "1/ε of rutile, anatase, SnO₂ and GeO₂ at room temperature, in r²SCAN+rVV10, PBEsol and the LDA: 7 values are off by a mean 27%, 31% and 21%, or with signs −23%, −31% and −19% (mark 20%). That misses.", "1/ε of rutile, titanates and BaZrO₃ under 50 K, in r²SCAN+rVV10, PBEsol and the LDA: 6 values are off by a mean 32%, 49% and 31%, or with signs −27%, −49% and −2.7% (mark 20%). That misses.", "1/ε between undoped oxides or their axes, in r²SCAN+rVV10, PBEsol and the LDA: 20 changes are off by 23%, 24% and 26% of their mean size (mark 50%); the sign is right in 20, 20 and 20 of 20 (mark 80%). That passes. Scored again afterwards, with each polar cell's own permittivity: 20 changes are off by 24%, 26% and 26% of their mean size; the sign is right in 20, 19 and 20 of 20.", "1/ε with doping or alloying, in rutile, perovskites and MgO, where Al in rutile has only a sign, in r²SCAN+rVV10, PBEsol and the LDA: 7 changes are off by 132%, 122% and 136% of their mean size (mark 50%); the sign is right in 8, 5 and 7 of 10 (mark 80%). That misses. Scored again afterwards, with each polar cell's own permittivity: 7 changes are off by 62%, 72% and 63% of their mean size; the sign is right in 8, 6 and 7 of 10.", "SrTiO₃'s permittivity between ±1 MV/cm at room temperature, from a fit that is probably extrapolated, and which of two directions in rutile a field lowers more, in r²SCAN+rVV10, PBEsol and the LDA: 1 value is off by 39%, 54% and 17%, or with signs 39%, 54% and 17% (mark 30%); the sign is right in 1, 1 and 1 of 1 (mark 100%). That misses.", "Undoped oxides' soft modes at room temperature, in r²SCAN+rVV10, PBEsol and the LDA: 11 values are off by a mean 17%, 27% and 15%, or with signs −14%, −27% and −9% (mark 15%). That misses.", "Undoped oxides' lattice constants at room temperature, in r²SCAN+rVV10, PBEsol and the LDA: 12 values are off by a mean 0.2%, 0.3% and 1.2%, or with signs −0.2%, −0.3% and −1.2% (mark 0.5%). That passes.", "Undoped oxides' optical permittivity, which for the first method is PBEsol's on its structure, in r²SCAN+rVV10, PBEsol and the LDA: 7 values are off by a mean 15%, 16% and 15%, or with signs 15%, 16% and 15% (mark 10%). That misses.", "Undoped oxides' gaps, mostly optical ones, in HSE06, the dielectric-dependent hybrid, r²SCAN+rVV10, PBEsol and the LDA: 18 values are off by a mean 8%, 6%, 29%, 42% and 40%, or with signs −2.6%, 3.0%, −29%, −42% and −40% (mark 10%); 11 changes are off by 38%, 20%, 38%, 48% and 43% of their mean size (mark 50%); the sign is right in 10, 11, 10, 9 and 10 of 11 (mark 80%). That passes.", "A ferroelectric cell's permittivity is that of one frozen domain. So a dopant or strain that makes it more polar can lower it here, and yet raise it at room temperature, by bringing the Curie point nearer. No such permittivity has a check against measurements.", "A finer k-mesh moved a soft mode's force constant by up to 0.1 eV/Å² in rutile, anatase and SrTiO₃, which is about 3% of a permittivity of 100, and 30% of one of 1,000. Equivalent axes can differ by as much. Four cases were repeated whole on finer meshes, which moved their gaps by under 1%.", "In the first 63 repeats in Quantum ESPRESSO, with other potentials, PBEsol's 1/ε differed by a median 3%. Soft crystals differed more: KTaO₃'s permittivity was about 330 here and 2,500 there, and BaO's 109 and 75.", "A doped cell is one arrangement, and not an average over them. So the arrangement, and the cell's shape, can decide the sign of a change, and of a trend with the share.", "The learned potential slightly favours polar forms. Of the first 135 cells that were searched again from another seed, two ended lower, by 1 and 4 meV per formula unit. "], "static_permittivity_along_a_b_c": {"r²SCAN+rVV10": [13.5, 13.5, 9.29], "PBEsol": [14.9, 14.9, 9.57], "LDA": [13.5, 13.5, 9.39]}, "mean_static_permittivity": {"r²SCAN+rVV10": 12.1, "PBEsol": 13.1, "LDA": 12.1}, "optical_permittivity_along_a_b_c": {"PBEsol on the r²SCAN+rVV10 structure": [4.28, 4.28, 4.34], "PBEsol": [4.32, 4.32, 4.38], "LDA": [4.22, 4.22, 4.29]}, "along b (the most polarisable axis in PBEsol)": {"static_permittivity's_numerical_range": {"r²SCAN+rVV10": [13.5, 13.6], "PBEsol": [14.8, 15.0], "LDA": [13.4, 13.6]}, "permittivity_between_fields_of_±1_MV_per_cm": {"r²SCAN+rVV10": 13.6, "PBEsol": 14.9, "LDA": 13.5}, "polarisation_gained_in_each_field_uC_per_cm2": {"r²SCAN+rVV10": [1.11, 1.11], "PBEsol": [1.23, 1.23], "LDA": [1.11, 1.11]}, "energy_stored_in_each_field_J_per_cm3": {"r²SCAN+rVV10": [0.56, 0.56], "PBEsol": [0.62, 0.62], "LDA": [0.55, 0.55]}}, "soft_mode_along_a_b_c_per_cm": {"r²SCAN+rVV10": [321, 321, 499], "PBEsol": [298, 298, 483], "LDA": [311, 311, 493]}, "its_share_of_the_ions'_permittivity": {"r²SCAN+rVV10": [0.65, 0.65, 0.84], "PBEsol": [0.62, 0.62, 0.85], "LDA": [0.58, 0.58, 0.83]}, "the_cell's_lowest_and_highest_optical_vibration_per_cm": {"PBEsol": [89, 808]}, "gap_eV": {"r²SCAN+rVV10": 3.52, "PBEsol": 2.73, "LDA": 3.01, "HSE06": 4.82, "dielectric-dependent hybrid": 5.39}, "dielectric-dependent_hybrid's_share_of_exact_exchange": 0.233, "space_group": {"r²SCAN+rVV10": "P-42m", "PBEsol": "P-42m", "LDA": "P-42m"}, "a_b_c_A": {"r²SCAN+rVV10": [3.708, 3.708, 9.132], "PBEsol": [3.722, 3.722, 9.208], "LDA": [3.686, 3.686, 9.149]}, "angles_deg": {"r²SCAN+rVV10": [90.0, 90.0, 90.0], "PBEsol": [90.0, 90.0, 90.0], "LDA": [90.0, 90.0, 90.0]}, "volume_per_formula_unit_A3": {"r²SCAN+rVV10": 31.39, "PBEsol": 31.89, "LDA": 31.08}, "mean_polar_shift_of_Ti_along_a_b_c_A": {"r²SCAN+rVV10": [0.0, 0.0, 0.0], "PBEsol": [0.0, 0.0, 0.0], "LDA": [0.0, 0.0, 0.0]}, "what_explains_them_in_r²SCAN+rVV10": {"by_element": {"Ge": {"mean_bond_A": 1.887, "shortest_bond_A": 1.872, "coordination": 6.0, "largest_shift_A": 0.03, "mean_PBEsol_born_charge_along_a_b_c_e": [4.33, 4.33, 4.08]}, "Ti": {"mean_bond_A": 1.934, "shortest_bond_A": 1.926, "coordination": 6.0, "largest_shift_A": 0.0, "mean_PBEsol_born_charge_along_a_b_c_e": [5.06, 5.06, 4.47]}, "O": {"largest_shift_A": 0.06, "mean_PBEsol_born_charge_along_a_b_c_e": [-2.21, -2.21, -2.07]}}, "framework's_bonds": {"ideal": 48, "lost": 0, "new": 0}, "valence_edge": {"over_the_mean_potential_at_the_oxygen_cores_eV": 122.58, "elements'_shares": {"O": 0.97}}, "conduction_edge": {"over_the_mean_potential_at_the_oxygen_cores_eV": 126.1, "elements'_shares": {"Ge": 0.58, "O": 0.4}}}, "changes": {"from": "anatase TiO₂, stress-free", "1000 over the mean static permittivity": {"r²SCAN+rVV10": 61.5, "PBEsol": 56.9, "LDA": 60.0, "methods_agree_on_the_sign": "yes"}, "the permittivity between fields of ±1 MV/cm along the most polarisable axis": {"r²SCAN+rVV10": -43.7, "PBEsol": -47.7, "LDA": -39.6, "methods_agree_on_the_sign": "yes"}, "the gap, in eV": {"r²SCAN+rVV10": 0.97, "PBEsol": 0.59, "LDA": 0.9, "HSE06": 1.13, "dielectric-dependent hybrid": 1.89, "methods_agree_on_the_sign": "yes"}}, "r²SCAN+rVV10_structure": {"cell_A": [[3.708, 3.708, 0.0], [3.708, -3.708, 0.0], [0.0, 0.0, -9.132]], "fractional_positions": {"Ge": "0.0000 0.5000 0.5000; 0.5000 0.0000 0.5000; 0.2511 0.2511 0.2535; 0.2511 0.7489 0.7465; 0.7489 0.2511 0.7465; 0.7489 0.7489 0.2535; 0.5000 0.5000 0.0000", "Ti": "0.0000 0.0000 0.0000", "O": "0.0000 0.5000 0.2947; 0.0000 0.5000 0.7053; 0.0000 0.0000 0.7862; 0.5000 0.0000 0.2947; 0.2530 0.2530 0.0475; 0.2510 0.2510 0.4585; 0.5000 0.0000 0.7053; 0.0000 0.0000 0.2138; 0.2510 0.7490 0.5415; 0.2530 0.7470 0.9525; 0.5000 0.5000 0.7908; 0.7490 0.2510 0.5415; 0.7470 0.7470 0.0475; 0.7490 0.7490 0.4585; 0.7470 0.2530 0.9525; 0.5000 0.5000 0.2092"}}, "run_times": ["a search with the learned potential PET-MAD (24 atoms): 51 s on 16 vCPUs (AMD EPYC).", "PBEsol relaxation in VASP, 2 runs (24 atoms): 109 to 189 s each on 16 vCPUs (AMD EPYC).", "PBEsol forces on displaced atoms in VASP (24 atoms): 1,343 s on 16 vCPUs (AMD EPYC).", "r²SCAN+rVV10 relaxation in VASP (24 atoms): 1,332 s on 16 vCPUs (AMD EPYC).", "PBEsol permittivity and Born charges by perturbation theory in VASP, 2 runs (24 atoms): 782 to 870 s each on 16 vCPUs (AMD EPYC, Intel Xeon).", "r²SCAN+rVV10 forces on displaced atoms in VASP, 2 runs (24 atoms): 564 to 1,061 s each on 16 vCPUs (AMD EPYC).", "r²SCAN+rVV10 forces on a crystal that slides across the grid in VASP, 3 runs (24 atoms): 336 to 951 s each on 16 vCPUs (AMD EPYC, Intel Xeon).", "r²SCAN+rVV10 relaxation under constant forces in VASP (24 atoms): 680 s on 16 vCPUs (Intel Xeon).", "r²SCAN+rVV10 levels on a fine mesh in VASP (24 atoms): 483 s on 16 vCPUs (AMD EPYC).", "PBEsol relaxation under constant forces in VASP (24 atoms): 153 s on 16 vCPUs (AMD EPYC).", "PBEsol levels on a fine mesh in VASP, 2 runs (24 atoms): 157 to 227 s each on 16 vCPUs (AMD EPYC, Intel Xeon).", "LDA relaxation in VASP (24 atoms): 151 s on 16 vCPUs (Intel Xeon).", "LDA forces on displaced atoms in VASP, 2 runs (24 atoms): 121 to 346 s each on 16 vCPUs (AMD EPYC).", "LDA permittivity and Born charges by perturbation theory in VASP (24 atoms): 756 s on 16 vCPUs (AMD EPYC).", "LDA relaxation under constant forces in VASP (24 atoms): 113 s on 16 vCPUs (AMD EPYC).", "LDA levels on a fine mesh in VASP (24 atoms): 291 s on 16 vCPUs (AMD EPYC).", "HSE06 single point in VASP (24 atoms): 921 s on 32 vCPUs (AMD EPYC).", "dielectric-dependent hybrid single point in VASP (24 atoms): 657 s on 32 vCPUs (AMD EPYC)."]}